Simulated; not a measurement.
{"formula": "C8H9IO2", "space_group": "Cmc2_1", "property": "band gap", "method": {"name": "HSE06, without phonons or spin–orbit coupling, but for the values that name the coupling", "program": "dft", "known_error": "In our tests on crystals of molecules or rare-gas atoms, HSE06's gap was 2 to 4.6 eV narrower than our G₀W₀'s and 3.8 narrower than one measured band gap, though 0.3 above one edge of absorption."}, "notes": ["The change that spin–orbit coupling makes to the gap is from HSE06 made self-consistent with it.", "Coordinates of k are in the reciprocal axes of the conventional cell."], "structure": {"cell": {"a": 12.228, "b": 8.505, "c": 8.248}, "sites": [["C", "4a", 0, 0.0546, 0], ["C", "4a", 0, 0.2913, 0.2306], ["C", "8b", 0.0991, 0.1129, 0.0556], ["C", "8b", 0.0996, 0.2327, 0.1718], ["C", "8b", 0.2069, 0.2611, 0.669], ["H", "4a", 0, 0.0381, 0.4098], ["H", "8b", 0.1429, 0.1951, 0.7302], ["H", "8b", 0.1752, 0.0666, 0.0087], ["H", "8b", 0.2021, 0.2421, 0.5383], ["H", "8b", 0.1975, 0.3862, 0.6957], ["O", "8b", 0.1919, 0.2972, 0.2322], ["I", "4a", 0, 0.4639, 0.4115]], "relaxed_in": "r²SCAN+rVV10", "starting_structure": "a measured one from the Crystallography Open Database"}, "values": {"band_gap_eV": 4.51, "gap_type": "indirect", "valence_top_at": "zone-boundary point k = (1, 0, 0)", "conduction_bottom_at": "Γ", "least_direct_gap_eV": 4.7, "least_direct_gap_at": "zone-boundary point k = (1, 0, 0)", "band_gap_with_spin_orbit_eV": 4.46, "least_direct_gap_with_spin_orbit_eV": 4.65}, "ground_state": {"method": "r²SCAN+rVV10", "program": "dft", "energy_above_hull_meV_per_atom": 241, "band_gap_eV": 3.73, "band_gap_with_spin_orbit_eV": 3.69, "magnetic_order": "none"}, "notes_on_the_results": {"notes": ["The remaining notes are on the crystal's structure and ground state.", "Its volume ends 7% smaller than in the measured structure from which it began. The calculation leaves out thermal and zero-point expansion."]}, "run_times": {"this_property": ["HSE06 single point with band energies (40 atoms, 3×3×3 k-mesh, bands at 5 k-points): 46 s on 16 vCPUs (Intel Xeon).", "HSE06 single point (40 atoms, 8 k-points): 22 s on 16 vCPUs (Intel Xeon).", "HSE06+SOC single point (40 atoms, 8 k-points): 1.8 min on 16 vCPUs (Intel Xeon).", "Together these used 46 vCPU-minutes."]}}